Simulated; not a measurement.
{"formula": "C9H6S2", "space_group": "P-1", "property": "orbital make-up of the electronic states", "method": {"name": "r²SCAN+rVV10, with Löwdin's projections of the states", "program": "our DFT code", "known_error": "In our tests on 61 crystals, our DFT code and VASP agreed within 0.05 eV on a centre and 1 point on a share nine times in ten, but another choice of orbitals often changes a share by 10 to 60% of itself, and typically moves a centre by 0.1 eV, or by 0.3 for an early metal's d and 0.7 for a metal's p."}, "notes": ["Our DFT code projects the states on free atoms' orbitals, made orthogonal by Löwdin's method, and our own script averages over energy, so counts and shares are approximate.", "A shell's centre is the mean energy of the middle 80% of its filled states, over all its element's atoms, and its marks are the means around their 10% and 90% points. Its count includes its share of the bonds, so a formally empty shell has one too.", "Energies are from the valence-band top, and states are counted down to −12 eV, or −17 for C 2p and S 3p. A shell may have gaps between its marks, so its centre is a mean and needn't be a level. Weight in a distant band can pull a mark far out, and the centre too.", "The shares of the highest filled and the lowest empty state are means over any states that are degenerate with them. Those within 0.3 eV can differ, since a flatter band nearby can outweigh that state.", "The rest of the states lies in shells that aren't named, such as most elements' outer s, or in no orbital, as between the atoms."], "caution": "The crystal's structure or ground state is in some doubt; see the notes after the results.", "structure": {"cell": {"a": 7.356, "b": 7.534, "c": 8.162, "alpha": 84.16, "beta": 67.63, "gamma": 65.37}, "sites": [["C", "2i", 0.2073, 0.0368, 0.2456], ["C", "2i", 0.2239, 0.8599, 0.3204], ["C", "2i", 0.2284, 0.055, 0.0677], ["C", "2i", 0.2477, 0.2527, 0.76], ["C", "2i", 0.2602, 0.6998, 0.2207], ["C", "2i", 0.2664, 0.8947, 0.9646], ["C", "2i", 0.2787, 0.0715, 0.6914], ["C", "2i", 0.281, 0.7179, 0.0453], ["C", "2i", 0.289, 0.9086, 0.7829], ["H", "2i", 0.1768, 0.1621, 0.3232], ["H", "2i", 0.208, 0.8452, 0.4581], ["H", "2i", 0.2712, 0.5629, 0.2819], ["H", "2i", 0.2989, 0.0677, 0.553], ["H", "2i", 0.3092, 0.5961, 0.9651], ["H", "2i", 0.317, 0.7776, 0.7148], ["S", "2i", 0.2065, 0.28, 0.9807], ["S", "2i", 0.2489, 0.4436, 0.637]], "relaxed_in": "r²SCAN+rVV10", "starting_structure": "a measured one from the Crystallography Open Database"}, "values": {"filled_shells": {"C 2p": {"electrons_per_atom": 3.1, "centre_eV": null, "lower_mark_eV": null, "upper_mark_eV": -1.9}, "H 1s": {"electrons_per_atom": 0.7, "centre_eV": -6.22, "lower_mark_eV": -10.2, "upper_mark_eV": -3.6}, "S 3p": {"electrons_per_atom": 4.1, "centre_eV": -2.62, "lower_mark_eV": -7.4, "upper_mark_eV": -0.2}}, "shares_within_0.3_eV_of_the_valence_band_top_percent": {"S 3p": 85, "C 2p": 12, "the rest": 3}, "shares_within_0.3_eV_of_the_conduction_band_bottom_percent": {"C 2p": 67, "S 3p": 29, "the rest": 3}, "shares_of_the_highest_filled_state_percent": {"S 3p": 86, "C 2p": 12, "the rest": 2}, "shares_of_the_lowest_empty_state_percent": {"C 2p": 65, "S 3p": 31, "the rest": 3}}, "ground_state": {"method": "r²SCAN+rVV10", "program": "our DFT code", "energy_above_hull_meV_per_atom": 180, "magnetic_order": "none"}, "notes_on_the_results": {"notes": ["Part of C 2p lies far down, among the s bands, which pull its lower mark down to −12.1 eV, and can pull its centre too, which comes out at −5.88 eV, so neither is given as a value.", "The remaining notes are on the crystal's structure and ground state.", "In our tests on crystals of molecules, so narrow a gap in r²SCAN+rVV10 was typically 25 to 40% narrower than HSE06's, which may itself be too narrow."]}, "run_times": {"this_property": ["Our DFT code, r²SCAN+rVV10 single point with density of states (34 atoms, 4×4×4 k-mesh, 576-point k-mesh for the density of states): 74 s on 16 vCPUs (AMD EPYC)."]}}